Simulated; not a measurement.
{"formula": "Sc8As3Te4Se", "space_group": "R-3m", "property": "orbital make-up of the electronic states", "method": {"name": "r²SCAN, with Löwdin's projections of the states", "program": "our DFT code", "known_error": "In our tests on 61 crystals, our DFT code and VASP agreed within 0.05 eV on a centre and 1 point on a share nine times in ten, but another choice of orbitals often changes a share by 10 to 60% of itself, and typically moves a centre by 0.1 eV, or by 0.3 for an early metal's d and 0.7 for a metal's p."}, "notes": ["Our DFT code projects the states on free atoms' orbitals, made orthogonal by Löwdin's method, and our own script averages over energy, so counts and shares are approximate.", "A shell's centre is the mean energy of the middle 80% of its filled states, over all its element's atoms, and its marks are the means around their 10% and 90% points. Its count includes its share of the bonds, so a formally empty shell has one too.", "Energies are from the Fermi level, and states are counted down to −17 eV. A shell may have gaps between its marks, so its centre is a mean and needn't be a level. Weight in a distant band can pull a mark far out, and the centre too.", "Densities of states are of both spins, and are converged to about 5%, except beside narrow peaks and in dips. Those at the Fermi level are averaged over about 0.1 eV, so beside a steep edge they take in its tail.", "The rest of the states lies in shells that aren't named, such as most elements' outer s, or in no orbital, as between the atoms. Most metals' empty p shells aren't projected on, so their neighbours' counts and shares take in part of that weight.", "The d shell of Sc is wide enough to take in part of the neighbours' states, so its weight in the filled states and at the Fermi level can be too high.", "These states are calculated without spin–orbit coupling, which would split Se 4p and Te 5p."], "values": {"filled_shells": {"Sc 3d": {"electrons_per_atom": 1.9, "centre_eV": -2.92, "lower_mark_eV": null, "upper_mark_eV": -0.2}, "As 4s": {"electrons_per_atom": 1.6, "centre_eV": -11.67, "lower_mark_eV": -12.0, "upper_mark_eV": -11.0}, "As 4p": {"electrons_per_atom": 4.1, "centre_eV": -3.57, "lower_mark_eV": -5.3, "upper_mark_eV": -2.6}, "Te 5s": {"electrons_per_atom": 1.7, "centre_eV": -12.44, "lower_mark_eV": -13.0, "upper_mark_eV": -11.4}, "Te 5p": {"electrons_per_atom": 4.7, "centre_eV": -4.04, "lower_mark_eV": -5.6, "upper_mark_eV": -2.5}, "Se 4p": {"electrons_per_atom": 4.7, "centre_eV": -5.16, "lower_mark_eV": -6.0, "upper_mark_eV": -3.7}}, "states_at_the_fermi_level_per_eV_per_atom": 0.45, "mean_states_per_eV_per_atom_in_ranges_from_the_fermi_level": {"−1.5 to 0 eV": 0.21, "−0.3 to 0 eV": 0.46, "0 to 0.3 eV": 0.51, "0 to 1.5 eV": 1.07}, "shares_at_the_fermi_level_percent": {"Sc 3d": 87, "Te 5p": 4, "As 4p": 2, "Se 4p": 1, "the rest": 6}, "states_at_the_fermi_level_per_eV_per_atom_of_its_element": {"Sc 3d": 0.79, "As 4s": 0.005, "As 4p": 0.043, "Te 5s": 0.004, "Te 5p": 0.072, "Se 4p": 0.04}}, "structure": {"cell": {"a": 7.964, "c": 20.04}, "sites": [["Sc", "6c", 0, 0, 0.2376], ["Sc", "18h", 0.1631, 0.8369, 0.0955], ["As", "9d", 0.5, 0, 0.5], ["Te", "3a", 0, 0, 0], ["Te", "9e", 0.5, 0, 0], ["Se", "3b", 0, 0, 0.5]], "relaxed_in": "r²SCAN", "starting_structure": "a calculated one from the Alexandria database"}, "ground_state": {"method": "r²SCAN", "program": "our DFT code", "energy_above_hull_meV_per_atom": 36, "magnetic_order": "none"}, "notes_on_the_results": {"notes": ["Part of Sc 3d lies far down, among the s bands, which pull its lower mark down to −7.7 eV, so that isn't given as a value.", "Within 1.5 eV of the Fermi level the density of states, per eV and atom and averaged over about 0.1 eV, is highest (2.51) at the upper end of that range. Within 1.5 eV of the Fermi level it is lowest (0.025) at −1.30 eV."]}, "run_times": {"this_property": ["Our DFT code, r²SCAN single point with density of states (16 atoms, 6×6×6 k-mesh, 10×10×10 k-mesh for the density of states): 27 s on 16 vCPUs (AMD EPYC)."]}}